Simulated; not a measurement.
{"formula": "CuMn3Sn2S8", "space_group": "R3m", "property": "lattice thermal conductivity", "of": {"temperature_K": 600}, "method": {"name": "the phonons' Boltzmann equation with three-phonon, four-phonon and isotope scattering but none by electrons or spins, and wave-like tunnelling between branches, on forces from r²SCAN", "program": "The DFT code, phono3py 4.13 and FourPhonon 1.3, with our own scripts for the force constants", "known_error": "In our tests near 300 K, some in PBEsol, crystals that were too anharmonic for this method or had imaginary modes came out at 0.3 to 4 times the measured value."}, "notes": ["The crystal is taken as perfectly ordered, and any mixing of its elements on one kind of site, as in a solid solution, would usually lower the conductivity, and greatly if their masses differ widely.", "An element's sites are numbered in the order in which the structure lists them.", "The supercells' electrons are smeared by 0.2 eV, which weakens any anomaly that comes from the Fermi surface.", "Wavevectors q are in the reciprocal axes of the conventional cell.", "The values leave out spin–orbit coupling.", "The remaining notes are on the crystal's structure and ground state.", "Without a U, r²SCAN can turn an insulating sulfide or selenide with moments into a metal, as r²SCAN did GaV₄S₈ in our tests, though most such metals had no gap in HSE06 either.", "r²SCAN can give a metal moments that are too large, or that the real one lacks, and can choose the wrong order."], "caution": "Some of these results are doubtful; see the notes after them.", "structure": {"cell": {"a": 7.301, "c": 18.316}, "sites": [["Cu", "3a", 0, 0, 0], ["Mn", "9b", 0.1535, 0.8465, 0.204], ["Sn", "3a", 0, 0, 0.363], ["Sn", "3a", 0, 0, 0.734], ["S", "3a", 0, 0, 0.1245], ["S", "3a", 0, 0, 0.6009], ["S", "9b", 0.1569, 0.8431, 0.4577], ["S", "9b", 0.1692, 0.8308, 0.9519]], "relaxed_in": "r²SCAN", "starting_structure": "a calculated one from the Alexandria database"}, "values": {"conductivity_W_per_m_K": null}, "ground_state": {"method": "r²SCAN", "program": "dft", "energy_above_hull_meV_per_atom": 57, "magnetic_order": "antiferromagnetic"}, "notes_on_the_results": {"notes": ["The conductivity isn't settled, since in displacements as large as thermal motion's at 600 K the cubic forces are 30.1% of the harmonic ones, and we trust force constants of the lattice at rest only up to 30%. Its phonons' widths are on average 6.1% of their frequencies. The fitted force constants give no imaginary phonon.", "The solution itself came to 1.73 W/(m K), as a mean over directions. That and the figures below may be far off, and count as no values. In our tests, crystals that were too anharmonic mostly came out at 0.4 to 0.9 times their measured conductivities, but CuI at 4 times. The force constants were fitted to the forces in 50 randomly displaced supercells, without the long-range forces of Born charges, which need a gap.", "By direction, the solution came to 1.68 W/(m K) in the plane of a and b, and 1.83 along c.", "The forces are those of the antiferromagnetic state that was calculated, at 0 K. Its spins then have less symmetry than the crystal, so the fit averages the force constants over their domains, and misses the harmonic forces by 2.8%. Heat that the spins carry is left out, and so is their scattering of phonons. That scattering would lower the lattice's part, above all where the spins are disordered. In r²SCAN the crystal has no gap, or one of under 0.1 eV. Heat that electrons carry, which is most of a good metal's, is left out, and so is their scattering of phonons. In our test, InAs, InSb and black phosphorus, whose calculated gaps are under 0.1 eV, came within 13% of their measured conductivities. Cu, TiC and θ-TaN came within 15% of the lattice's part in published calculations that have that scattering, but W was 4 times as high. Al was about 2 to 3.5 times as high as published even without it. TiN, HfN, TaC and NbC, which were checked for their high values, were 4 to 9 times as high as published lattice parts.", "The heat capacity is 2.02 MJ/(m³ K). In displacements as large as classical thermal motion's, the cubic forces are 30% of the harmonic ones. The strongest bonds set that figure, which says little of a loosely held atom. Over all the modes, most of which carry little heat, the phonons' widths are on average 6.1% of their frequencies. Four-phonon collisions make 11% of the scattering of those that carry the heat.", "Half of the heat is carried by phonons below 41 cm⁻¹, and nine tenths below 100, in a spectrum that reaches 353. Half is carried by free paths of over 24 nm, in modes that hold 0.50% of the heat capacity. Half is carried by phonons that are faster than 2.6 km/s, and half by those that live longer than 8.1 ps. These medians follow whichever modes still carry the heat, so more scattering can raise them.", "By frequency, in steps of 20 cm⁻¹ from zero, the shares of the heat are 12, 34, 31, 9, 4, 3 and 2%, with 5% above 140. By branch, counted from the lowest at each wavevector, the first 6 carry 23, 36, 24, 3, 1 and 1%, and the other 36 together 12%.", "These are the 8 modes with the largest shares of the heat on this mesh of 729 wavevectors, each with its number of equivalent wavevectors, its frequency, speed and lifetime, and their joint share: branch 3 at q = (1/9, 0, 0), ×6, 30 cm⁻¹, 5.0 km/s, 19 ps, 7.2%; branch 2 at q = (1/9, 0, 0), ×6, 16 cm⁻¹, 2.7 km/s, 42 ps, 4.7%; branch 2 at q = (0, 1/9, 1/3), ×6, 24 cm⁻¹, 2.8 km/s, 35 ps, 3.6%; branch 3 at q = (1/9, 0, 1/3), ×6, 44 cm⁻¹, 5.0 km/s, 11 ps, 3.6%; branch 1 at q = (1/9, 0, 0), ×6, 14 cm⁻¹, 2.4 km/s, 39 ps, 3.5%; branch 3 at q = (0, 0, 1/3), ×2, 34 cm⁻¹, 5.5 km/s, 18 ps, 3.2%; branch 2 at q = (1/9, 0, 1/3), ×6, 25 cm⁻¹, 3.0 km/s, 26 ps, 3.1%; branch 1 at q = (0, 1/9, 1/3), ×6, 24 cm⁻¹, 3.0 km/s, 22 ps, 2.7%. The modes nearest Γ also stand for the longer waves that the mesh misses, so their shares, and those of the lowest frequencies, depend on the mesh.", "It would be 11% higher without four-phonon scattering, the same with one isotope of each element, and the same by relaxation times, which treat every collision as resisting the flow. Tunnelling between modes gives 19% of it, or 0.33 W/(m K), which is left out of the shares of the heat above. Our own correction for the longest sound waves, which phono3py's mesh samples poorly, gives 13% of the conductivity. In grains of 100 nm, whose walls scatter every phonon, it is 1.34 W/(m K), or 77% as much. That includes 0.33 W/(m K) of tunnelling, which was calculated again with the walls' scattering added to the modes' widths. Of the heat in those grains, tunnelling aside, half is carried below 48 cm⁻¹ and nine tenths below 117, and the lowest three branches carry 77%. With tunnelling, the conductivity within such a grain is 1.31 W/(m K) along a, 1.31 along b and 1.40 along c. Tunnelling isn't calculated again for the mean values without four-phonon scattering and with one isotope of each element, but is held at 0.33 W/(m K).", "By the fitted force constants, the lowest optical mode at Γ is 75 cm⁻¹, with 43% of its kinetic energy on Sn (40% on Sn1), 35% on Mn and 21% on S; and the lowest mode of the waves that double the cell, at q = (1/2, 0, 1/2), is 48 cm⁻¹, moving the atoms mostly perpendicular to c, with 49% of its kinetic energy on Sn (33% on Sn1 and 17% on Sn2), 27% on S (11% on S4 and 11% on S3) and 16% on Mn. A mode can be low because its atoms are heavy, so these shares needn't show which atom is held most loosely.", "At 600 K its phonons are strongly damped. Heat then also shifts their frequencies, which is left out, and can change the value by a third or more.", "A separate calculation of its harmonic spectrum, by frozen waves, found no imaginary mode at its own wavevectors.", "The remaining notes are on the crystal's structure and ground state.", "In its magnetic order, a distortion strains the crystal by up to 0.3% and shifts atoms by up to 0.03 Å, which is averaged out in the structure that is given."]}, "run_times": {"this_property": ["Drawing of randomly displaced supercells: 2 s on 4 vCPUs (AMD EPYC).", "r²SCAN single point, 54 runs (spin-polarised): from 48 s (84 atoms, 12 k-points) to 13 min (140 atoms, 20 k-points) on 16 vCPUs, summing to 3.1 h.", "phono3py and FourPhonon, phonon Boltzmann transport with three-phonon scattering and randomly sampled four-phonon processes, after a fit of force constants to given forces (14 atoms, 729 three-phonon q-points): 6.3 min on 16 vCPUs (AMD EPYC).", "Together these used 52 vCPU-hours."]}}